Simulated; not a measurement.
{"step": "HfCp2* → Hf(cyclo[CCHCHCHCH])(Cp)* + H*", "abbreviations": {"Cp": "cyclopentadienyl, C5H5"}, "face": "HfN(100)", "about": "Part of a network of reactions for the thermal atomic layer deposition of HfN on itself. The slab was cut from the crystal at rev-vdW-DF2's lattice (a = 4.529 Å), and is 6.9 Å thick, with its lowest 50% of atoms held and Hf and N outermost. In rev-vdW-DF2 it had the lowest surface energy of 6 endings with the film's own formula, of 6 low-index faces that aren't polar, each in its smallest cell. In rev-vdW-DF2's tests of this slab with Cl, CO and an adatom, a finer k-mesh than the energies' moved an energy of adsorption by up to 0.02 eV (1.1%), a wider cell (where the site was the same) by 0.01 eV (0.6%), and more held layers by 0.07 eV (3.0%), where the percentages are of those energies' mean size. Its low work function can bring the program's warning of density in the vacuum, but 7.5 Å more vacuum moved the energies of NH₃, NH₂ and Br by at most 0.001 eV (0.1% of their binding). Vibrations are taken on a rigid slab, so by the reduced mass the stretch of a bond to one of its N, other than H's, can be a quarter or more too low.", "method": "Plane-wave PAW DFT in our DFT code. rev-vdW-DF2 made the structures and vibrations, from starts that learned potentials proposed, and r²SCAN+rVV10, optB88-vdW and RPBE are single points on those structures. optB88-vdW is close kin to rev-vdW-DF2, so their agreement shows little, and RPBE has no dispersion, so it binds large fragments too weakly. A star marks what is adsorbed. Each fragment is alone in its cell on a clean face, where a film that grows is crowded and rough. Energies are electronic, with no zero-point energy unless they say so. The slab is Hf60N60, with its lowest 60 atoms held, in a cell of 1.54 nm² by 25 Å, with a dipole correction. Its k-mesh is 2×2 shifted for structures and 3×3 shifted for energies, which are extrapolated from a Gaussian smearing of 0.2 eV. Each energy had a search for lower electronic states. rev-vdW-DF2's also tested for a magnet, and the other methods have spin only where it found one. Wavenumbers are with the slab held still, so by the reduced mass the stretch of a bond to one of its atoms is too low, by up to about half where that atom is much the lighter. Reactants and products are each at their lowest found, and apart, from runs that aren't among those timed here. Atoms count as bonded within 1.22 times the sum of their covalent radii plus 0.1 Å, and hollows of different stacking aren't told apart.", "search": "The learned potential PET-MAD began 18 scans and 40 guesses with the bonds half made, and refined the lowest, which it also tried at 24 other places. Another learned potential climbed from 32 copies of the lowest tops. DFT tried 4 of the lowest paths, and a lower one may exist. Moves between sites and conformers are taken to be faster than the step. One calculator jumped between all these structures, which is the likely cause of any warning on its trajectory's energy.", "known_errors": ["Against 15 barriers of small molecules on Ru, Rh, Ir and NiAl, derived from measurements (three are those of functionals that match molecular beams, one of them RPBE), the mean absolute error was 0.41 eV (46% of the mean size) in rev-vdW-DF2, 0.50 (55%) in r²SCAN+rVV10, 0.35 (39%) in optB88-vdW and 0.16 (18%) in RPBE. On average rev-vdW-DF2 put the 7 from the gas 0.56 eV (77%) too low, the 5 splittings on the surface 0.29 eV (31%) too low and the 3 recombinations 0.28 eV (22%) too high. In rev-vdW-DF2, 29 differences between them of over 0.2 eV (0.87 on average) were 58% off, and 86% had the right sign. So rev-vdW-DF2 missed our pass mark (0.2 eV and 25%, with differences under 50% off and 85% right in sign). RPBE met it. Trends between faces are barely tested. No measured case had a halogen, a precursor or a large ligand, or was on Mo or a silicide.", "In all 26 whole reactions that were checked against tabulated enthalpies (of metal halides, carbonyls and RuO₄), all four methods put the way from the gaseous precursor to the film too far uphill, by a mean 1.6 to 1.9 eV a molecule (47% to 57% of the mean size). Their spread doesn't show this error, and how it's shared among the steps is unknown.", "A random 162 steps were searched again on PET-MAD alone, about three times as hard and from another seed. In rev-vdW-DF2 its top was over 0.1 eV lower (about 14% of a typical barrier) in 24, and that much higher in 11. Only 10 of the lower ones were converged saddles that lead to the products, and those were at most 0.5 eV lower.", "As a test of the program alone, VASP made r²SCAN+rVV10 single points on the same structures for 1099 steps of smaller fragments without spin. Its barriers differed from our DFT code's by a mean 0.004 eV (0.6% of their mean size), and by at most 0.03."], "outcome": "The top is a saddle that was converged on DFT's forces, with a negative curvature along its mode. DFT relaxations from its two sides gave the structures before and after it. Those could stop at 0.05 eV/Å, so either may be a shelf and no true minimum.", "top_above_the_reactants_eV": {"rev-vdW-DF2": 0.9, "r²SCAN+rVV10": 0.79, "optB88-vdW": 0.85, "RPBE": 1.01, "range": "0.22 eV, 25% of their mean size (0.11 eV without RPBE)"}, "reaction_energy_eV": {"rev-vdW-DF2": -0.55, "r²SCAN+rVV10": -0.85, "optB88-vdW": -0.75, "RPBE": -0.68, "range": "0.30 eV, 42% of their mean size (0.30 eV without RPBE)", "signs": "agree"}, "rates": {"about": "By transition-state theory, at kT/h over the highest in free energy of the top and the two sides, with no tunnelling, diffusion or count of equivalent paths. Where two fragments meet, a constant is per site, and is to be multiplied by both coverages. The adsorbate's atoms vibrate harmonically on a rigid slab, with imaginary modes and those under 50 cm⁻¹ raised to that, which understates the entropy of what is loosely bound.", "°C": [200, 300, 400], "forward": {"rev-vdW-DF2_zero_point_change_to_the_top_eV": -0.2, "rev-vdW-DF2_prefactor_over_the_top_at_300_°C_per_s": "3.9e+12", "log10_rate_constant_per_s": {"rev-vdW-DF2": [5.0, 6.4, 7.4], "r²SCAN+rVV10": [6.2, 7.4, 8.2], "optB88-vdW": [5.6, 6.9, 7.8], "RPBE": [3.8, 5.4, 6.5], "range": [2.4, 2.0, 1.7], "range_without_RPBE": [1.2, 1.0, 0.8]}}, "backward": {"rev-vdW-DF2_zero_point_change_to_the_top_eV": -0.01, "rev-vdW-DF2_prefactor_over_the_top_at_300_°C_per_s": "1.4e+12", "log10_rate_constant_per_s": {"rev-vdW-DF2": [-3.2, -0.5, 1.4], "r²SCAN+rVV10": [-5.2, -2.1, 0.0], "optB88-vdW": [-4.8, -1.8, 0.3], "RPBE": [-5.8, -2.6, -0.4], "range": [2.6, 2.1, 1.8], "range_without_RPBE": [2.0, 1.6, 1.4]}}}, "in_rev-vdW-DF2": {"apart": {"HfCp2*": "Hf to 4 Hf and 1 N; C to 1 Hf (×2); H to 1 Hf (×2)", "Hf(cyclo[CCHCHCHCH])(Cp)*": "Hf to 4 Hf and 1 N; C to 1 Hf (×2)", "H*": "H to 1 Hf"}, "along_the_path": {"before": {"eV_against_the_top_on_the_structures_mesh": -0.34, "parting_C16–H17_Å": 1.15, "bonded": "Hf to 4 Hf and 1 N; C to 1 Hf (×2); H to 1 Hf; C to 2 Hf"}, "top": {"eV_against_the_top_on_the_structures_mesh": 0.0, "parting_C16–H17_Å": 1.6, "bonded": "Hf to 4 Hf and 1 N; C to 1 Hf (×2); H to 1 Hf (×2); C to 2 Hf"}, "after": {"eV_against_the_top_on_the_structures_mesh": -1.25, "parting_C16–H17_Å": 3.56, "bonded": "Hf to 4 Hf and 1 N; C to 1 Hf (×2); H to 1 Hf (×2)"}}, "at_the_top": {"bonds_to_the_slab_Å": {"Hf1–N(s)": [2.24], "Hf1–Hf(s)": [3.12, 3.12, 3.42, 3.42], "C4–Hf(s)": [2.58], "H5–Hf(s)": [2.23], "C14–Hf(s)": [2.6], "C16–Hf(s)": [2.35, 2.5], "H17–Hf(s)": [1.98]}, "own_bonds_Å": {"Hf1–C2": 2.5, "Hf1–C4": 2.48, "C2–C4": 1.45, "Hf1–C6": 2.51, "C4–C6": 1.44, "Hf1–C8": 2.55, "C6–C8": 1.41, "Hf1–C10": 2.56, "C2–C10": 1.41, "C8–C10": 1.42, "Hf1–C12": 2.46, "Hf1–C14": 2.71, "C12–C14": 1.44, "C14–C16": 1.46, "Hf1–C18": 2.62, "C16–C18": 1.46, "Hf1–C20": 2.48, "C12–C20": 1.42, "C18–C20": 1.42}, "bader_charge_e": -0.88, "bader_charges_e": {"Hf1": 1.34, "C2": -0.17, "C4": -0.35, "C6": -0.17, "C8": -0.12, "C10": -0.12, "C12": -0.19, "C14": -0.26, "C16": -0.4, "C18": -0.18, "C20": -0.16}, "work_function_eV": {"clean": 2.87, "with_it": 3.03}, "d_band_centre_of_the_bonded_atoms_when_clean_eV": 1.44, "largest_move_of_a_slab_atom_Å": 0.35, "wavenumbers_cm-1": "851i 40 67 72 94 118 124 154 185 212 219 229 241 257 301 331 565 579 583 593 608 684 713 728 740 747 798 804 811 816 818 843 886 889 949 971 996 1009 1031 1035 1051 1077 1100 1131 1214 1249 1309 1315 1359 1363 1382 1387 1394 1418 2905 3034 3076 3128 3134 3142 3151 3155 3163", "structure_Å": "Hf1 0.00 0.00 2.26; C2 -1.34 1.93 3.14; H3 -1.16 2.96 2.86; C4 -2.25 1.02 2.49; H5 -3.14 1.38 1.94; C6 -2.29 -0.20 3.27; H7 -2.94 -1.05 3.07; C8 -1.44 -0.03 4.37; H9 -1.23 -0.77 5.14; C10 -0.86 1.28 4.31; H11 -0.18 1.71 5.03; C12 1.43 -1.34 3.76; H13 0.92 -1.97 4.48; C14 2.02 -1.78 2.53; H15 2.04 -2.84 2.26; C16 2.87 -0.75 1.95; H17 4.44 -1.06 2.07; C18 2.53 0.42 2.76; H19 3.00 1.40 2.65; C20 1.83 0.01 3.93; H21 1.64 0.64 4.80; Hf(s) -2.25 1.07 -0.08; Hf(s) 0.91 1.92 -0.03; Hf(s) -1.45 -2.09 -0.03; Hf(s) 1.70 -1.29 -0.01; N(s) -0.26 -0.10 0.04; Hf(s) 4.60 -0.53 0.17"}}, "notes": ["Whatever has over nine atoms other than H is in a wider cell than the rest. Each energy is taken against its own cell's clean slab."], "run_times": ["a search for a fragment's poses with the learned potential PET-MAD (141 atoms): 996 s on 16 vCPUs (AMD EPYC).", "a search for a step's saddles with the learned potential PET-MAD (141 atoms): 798 s on 16 vCPUs (Intel Xeon).", "rev-vdW-DF2 search for a saddle and its ends in our DFT code, with the learned potential PET-MAD choosing the steps, 2 runs (141 atoms): 3,628 to 3,954 s each on 16 vCPUs (Intel Xeon).", "rev-vdW-DF2 relaxation of a slab in our DFT code (120 atoms): 125 s on 16 vCPUs (AMD EPYC).", "a run of our DFT code that needed more memory, 2 runs (120 to 141 atoms): 289 to 1,107 s each on 16 vCPUs (AMD EPYC, Intel Xeon).", "rev-vdW-DF2 single point on a slab in our DFT code, with a search for lower electronic states, 2 runs (120 to 141 atoms): 928 to 1,054 s each on 32 vCPUs (AMD EPYC, Intel Xeon).", "r²SCAN+rVV10 single point on a slab in our DFT code, with a search for lower electronic states, 2 runs (120 to 141 atoms): 835 to 899 s each on 16 vCPUs (AMD EPYC, Intel Xeon).", "optB88-vdW single point on a slab in our DFT code, with a search for lower electronic states, 2 runs (120 to 141 atoms): 215 to 219 s each on 16 vCPUs (AMD EPYC).", "RPBE single point on a slab in our DFT code, with a search for lower electronic states, 2 runs (120 to 141 atoms): 162 to 179 s each on 16 vCPUs (AMD EPYC).", "rev-vdW-DF2 single point on a slab in our DFT code, with a search for lower electronic states (120 atoms): 70 s on 16 vCPUs (AMD EPYC).", "searches for saddles and their ends with a learned potential, and not DFT (141 atoms): 34 s on one shared H100.", "rev-vdW-DF2 force constants of an adsorbate by finite differences in our DFT code, 4 runs (141 atoms): 1,327 to 2,882 s each on 16 vCPUs (AMD EPYC, Intel Xeon)."]}